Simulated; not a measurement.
{"formula": "Sc4SbN2S", "space_group": "P-6m2", "property": "orbital make-up of the electronic states", "method": {"name": "r²SCAN, with Löwdin's projections of the states", "program": "our DFT code", "known_error": "In our tests on 61 crystals, our DFT code and VASP agreed within 0.05 eV on a centre and 1 point on a share nine times in ten, but another choice of orbitals often changes a share by 10 to 60% of itself, and typically moves a centre by 0.1 eV, or by 0.3 for an early metal's d and 0.7 for a metal's p."}, "notes": ["Our DFT code projects the states on free atoms' orbitals, made orthogonal by Löwdin's method, and our own script averages over energy, so counts and shares are approximate.", "A shell's centre is the mean energy of the middle 80% of its filled states, over all its element's atoms, and its marks are the means around their 10% and 90% points. Its count includes its share of the bonds, so a formally empty shell has one too.", "What a shell has below the lowest energy that is counted, as in the 2s bands of N, O and F, is left out, so its count can be short.", "Energies are from the Fermi level, and states are counted down to −12 eV, or −17 for Sb 5s. A shell may have gaps between its marks, so its centre is a mean and needn't be a level. Weight in a distant band can pull a mark far out, and the centre too.", "Densities of states are of both spins, and are converged to about 5%, except beside narrow peaks and in dips. Those at the Fermi level are averaged over about 0.1 eV, so beside a steep edge they take in its tail.", "The rest of the states lies in shells that aren't named, such as most elements' outer s, or in no orbital, as between the atoms. Most metals' empty p shells aren't projected on, so their neighbours' counts and shares take in part of that weight.", "The d shell of Sc is wide enough to take in part of the neighbours' states, so its weight in the filled states and at the Fermi level can be too high.", "These states are calculated without spin–orbit coupling, which would split Sb 5p."], "structure": {"cell": {"a": 3.354, "c": 12.82}, "sites": [["Sc", "2g", 0, 0, 0.3638], ["Sc", "2h", "1/3", "2/3", 0.1804], ["Sb", "1a", 0, 0, 0], ["N", "2i", "2/3", "1/3", 0.2709], ["S", "1d", "1/3", "2/3", 0.5]], "relaxed_in": "r²SCAN", "starting_structure": "a calculated one from the Open Quantum Materials Database"}, "values": {"filled_shells": {"Sc 3d": {"electrons_per_atom": 1.7, "centre_eV": -3.11, "lower_mark_eV": -5.7, "upper_mark_eV": -0.2}, "Sb 5s": {"electrons_per_atom": 1.6, "centre_eV": -10.1, "lower_mark_eV": -12.0, "upper_mark_eV": -6.1}, "Sb 5p": {"electrons_per_atom": 3.6, "centre_eV": -3.65, "lower_mark_eV": -6.5, "upper_mark_eV": -1.3}, "N 2p": {"electrons_per_atom": 4.2, "centre_eV": -4.33, "lower_mark_eV": -5.5, "upper_mark_eV": -3.6}, "S 3p": {"electrons_per_atom": 4.8, "centre_eV": -4.82, "lower_mark_eV": -6.4, "upper_mark_eV": -3.0}}, "states_at_the_fermi_level_per_eV_per_atom": 0.54, "mean_states_per_eV_per_atom_in_ranges_from_the_fermi_level": {"−1.5 to 0 eV": 0.24, "−0.3 to 0 eV": 0.42, "0 to 0.3 eV": 0.56, "0 to 1.5 eV": 0.49}, "shares_at_the_fermi_level_percent": {"Sc 3d": 78, "Sb 5p": 12, "N 2p": 3, "S 3p": 1, "Sb 5s": 1, "the rest": 5}, "states_at_the_fermi_level_per_eV_per_atom_of_its_element": {"Sc 3d": 0.84, "Sb 5s": 0.022, "Sb 5p": 0.54, "N 2p": 0.055, "S 3p": 0.055}}, "ground_state": {"method": "r²SCAN", "program": "our DFT code", "energy_above_hull_meV_per_atom": 142, "magnetic_order": "none"}, "notes_on_the_results": {"notes": ["Within 1.5 eV of the Fermi level the density of states, per eV and atom and averaged over about 0.1 eV, is highest (0.65) at +1.30 eV. Within 1.5 eV of the Fermi level it is lowest (0.072) at the lower end of that range."]}, "run_times": {"this_property": ["Our DFT code, r²SCAN single point with density of states (8 atoms, 432 k-points, 2,645-point k-mesh for the density of states): 63 s on 4 vCPUs (Intel Xeon)."]}}